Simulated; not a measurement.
{"formula": "RbKAgCl3", "space_group": "P2_1/m", "property": "Bader charges", "method": {"name": "r²SCAN+rVV10, with Bader's analysis of the density", "program": "our DFT code", "known_error": "In our tests on over 100 crystals, our DFT code's and VASP's mean charges of an element differed by 0.01 e in the median, and by about 0.3 e at most, in perchlorates, where our DFT code's match a calculation with all the electrons."}, "notes": ["Sites are numbered by element in the order of the structure's list, and are given only where an element's atoms differ by 0.05 e or more.", "A Bader charge is not an oxidation state: in a salt it's usually smaller, and in an alloy it also counts how the atoms share the space.", "Our own script averages the atoms' charges, and gives any maximum of the density on a bond between two like atoms of a non-metal or metalloid to those atoms.", "The remaining notes are on the crystal's structure and ground state.", "r²SCAN+rVV10 puts Cu's and Ag's filled d levels too high, so such a compound's gap is typically 1 to 2 eV too narrow, and can close."], "structure": {"cell": {"a": 9.231, "b": 4.307, "c": 9.567, "beta": 102.41}, "sites": [["Rb", "2e", 0.1857, 0.25, 0.2131], ["K", "2e", 0.6541, 0.25, 0.1576], ["Ag", "2e", 0.0898, 0.25, 0.587], ["Cl", "2e", 0.0985, 0.25, 0.8529], ["Cl", "2e", 0.5738, 0.25, 0.832], ["Cl", "2e", 0.7913, 0.25, 0.4958]], "relaxed_in": "r²SCAN+rVV10", "starting_structure": "a calculated one from the Alexandria database"}, "values": {"mean_charges_e": {"Rb": 0.86, "K": 0.84, "Ag": 0.51, "Cl": -0.74}, "charges_of_unlike_sites_e": {"Cl1": -0.75, "Cl2": -0.84, "Cl3": -0.63}, "mean_basin_volumes_Å3": {"Rb": 27.8, "K": 20.7, "Ag": 21.7, "Cl": 34.8}}, "ground_state": {"method": "r²SCAN+rVV10", "program": "our DFT code", "energy_above_hull_meV_per_atom": 47, "magnetic_order": "none"}, "notes_on_the_results": {"notes": ["The basins leave out 6% of the cell, where the density is under 0.001 electrons per bohr³."]}, "run_times": {"this_property": ["Our DFT code, r²SCAN+rVV10 single point with Bader charges (12 atoms, 100 k-points): 13 s on 16 vCPUs (Intel Xeon)."]}}